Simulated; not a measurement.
{"material": "amorphous ZrO₂ on SiGe₃", "family": "amorphous insulators on silicon, germanium and other cubic channels", "design": {"channel": "SiGe3", "host": "Zr", "guest": null, "share": 0.2, "nitrogen": 0}, "what": "one periodic stack of amorphous ZrO₂ and SiGe₃(001), with two interfaces", "formula": "Zr39Ge64O94Si24", "method": "A stack is periodic, with two abrupt interfaces on SiGe₃(001), and has no native oxide, interlayer, hydrogen or fixed charge. The insulator has just enough extra anions to take the electrons of the faces' cut bonds. The channel is an unstrained, ordered cell of eight atoms, and not a random alloy. The insulator was melted and quenched between the faces by the learned potential PET-MAD, with every mass set to 25 u, under restraints that keep the channel whole, its back bonds free of anions, the anions apart and the film unpolarised. Then r²SCAN relaxed it for up to about eight steps at one k-point, with the channel's inner planes held, and lined up the two sides by the potentials at their atoms. The insulator's edges are medians over 6 cells of the glass alone, which PET-MAD quenched and r²SCAN relaxed. They are from PBE0 with 1/ε∞ of exact exchange, in one snapshot of PET-MAD's zero-point and 300 K vibrations. The channel's edges are HSE06's at r²SCAN's lattice, with the valence edge raised as spin–orbit coupling raises r²SCAN's. The code is our DFT code, but for the channel's lattice and spin–orbit shift and the glass's ε∞, which are VASP's.", "check_against_measurements": {"summary": "This method failed its check, against internal photoemission from one group on 12 channels and photoemission from seven groups on silicon. Between channels, a change in the insulator's conduction edge over the channel's valence edge was 0.68 eV off (root mean square), where 0.5 was allowed and predicting no change gives 0.70. A change of insulator was 0.69 eV off for electrons, against 0.64, and 0.87 for holes, against 0.92. Without silica, both were about twice as far off as predicting no change. Against internal photoemission, the conduction edges of insulators other than silica lay 0.5 eV too low on silicon, on average, and 0.5 eV too high on germanium. Barriers for holes were 0.7 eV too high on average, and Al₂O₃'s and HfO₂'s on silicon 0.9 to 2.3 eV too high. Nine of the alloy channels weren't compared, SiGe among them. The channel's gap, which the barrier for electrons subtracts, is unchecked, as are the density, the permittivity and the bonds.", "properties": {}}, "caveats": ["The potential feels no long-range field, and it sets where the ions near the interface end up, and so the interface's dipole. Melting eight pairs again in r²SCAN moved their mean barriers by up to 0.7 eV, and the standard errors leave that out.", "A stack has a gap if r²SCAN gives it over 0.3 eV at its one k-point. The others are averaged in, and the mean is unsound if they are the majority.", "By our own rule, a cell is partly crystallised if its cations' strongest Bragg peak is over half a perfect crystal's. Glassy ones have 0.15 to 0.4 of it, and some lie between.", "The hybrid's gaps of these glasses can miss those of real films by about 2 eV either way. Silica's is 9.9 eV against a measured 8.9 (Afanas'ev and Stesmans, 2000)."], "this_stack": {"electron_barrier_ev": 1.681, "hole_barrier_ev": 2.949, "r2scan_gap_at_one_k_point_ev": 0.871}, "mean_of_all_stacks": {"electron_barrier_ev": 1.693, "hole_barrier_ev": 2.937, "percent_with_a_gap": 90.0}, "partly_crystallised": false, "strongest_bragg_peak_of_the_cations": 0.322, "mean_atom_of_the_channel_faces": {"bonds_to_insulator_anions": 2.062, "bonds_to_insulator_cations": 0.0, "bonds_along_the_face": 0.0, "share_with_under_four_bonds": 0.0}, "largest_force_left_ev_angstrom": 0.227, "quench_ps": 14.1, "structure_from_learned_potential": {"lattice_angstrom": [[11.229, 0.0, 0.0], [0.0, 11.229, 0.0], [0.0, 0.0, 30.354]], "sites_fractional": [["Ge", 0.9813, 0.966, 0.4603], ["Ge", 0.2587, 0.3101, 0.4784], ["Ge", 0.9907, 0.5015, 0.4579], ["Ge", 0.2841, 0.7637, 0.4708], ["Ge", 0.4704, 0.0067, 0.4619], ["Ge", 0.7707, 0.2677, 0.4615], ["Ge", 0.4891, 0.4742, 0.4651], ["Ge", 0.7608, 0.7629, 0.4598], ["Ge", 0.3517, 0.1424, 0.4158], ["Ge", 0.3782, 0.6208, 0.4198], ["Ge", 0.8735, 0.1163, 0.4161], ["Ge", 0.8708, 0.6295, 0.4116], ["Si", 0.1327, 0.3771, 0.418], ["Si", 0.1372, 0.8669, 0.4195], ["Si", 0.6292, 0.3769, 0.4159], ["Si", 0.6235, 0.8904, 0.4192], ["Si", 0.2488, 0.9972, 0.3713], ["Si", 0.2514, 0.501, 0.3719], ["Si", 0.7458, 0.9996, 0.3702], ["Si", 0.7482, 0.4987, 0.3696], ["Ge", 0.0046, 0.2499, 0.3725], ["Ge", 0.0066, 0.7545, 0.3707], ["Ge", 0.5003, 0.2488, 0.3714], ["Ge", 0.5042, 0.753, 0.3733], ["Ge", 0.1264, 0.1236, 0.3237], ["Ge", 0.3736, 0.3764, 0.3237], ["Ge", 0.1264, 0.6236, 0.3237], ["Ge", 0.3736, 0.8764, 0.3237], ["Ge", 0.6264, 0.1236, 0.3237], ["Ge", 0.8736, 0.3764, 0.3237], ["Ge", 0.6264, 0.6236, 0.3237], ["Ge", 0.8736, 0.8764, 0.3237], ["Ge", 0.0014, 0.9986, 0.2764], ["Ge", 0.2486, 0.2514, 0.2764], ["Ge", 0.0014, 0.4986, 0.2764], ["Ge", 0.2486, 0.7514, 0.2764], ["Ge", 0.5014, 0.9986, 0.2764], ["Ge", 0.7486, 0.2514, 0.2764], ["Ge", 0.5014, 0.4986, 0.2764], ["Ge", 0.7486, 0.7514, 0.2764], ["Ge", 0.3736, 0.1236, 0.2302], ["Ge", 0.3736, 0.6236, 0.2302], ["Ge", 0.8736, 0.1236, 0.2302], ["Ge", 0.8736, 0.6236, 0.2302], ["Si", 0.1264, 0.3764, 0.2302], ["Si", 0.1264, 0.8764, 0.2302], ["Si", 0.6264, 0.3764, 0.2302], ["Si", 0.6264, 0.8764, 0.2302], ["Si", 0.2486, 0.9986, 0.185], ["Si", 0.2486, 0.4986, 0.185], ["Si", 0.7486, 0.9986, 0.185], ["Si", 0.7486, 0.4986, 0.185], ["Ge", 0.0014, 0.2514, 0.185], ["Ge", 0.0014, 0.7514, 0.185], ["Ge", 0.5014, 0.2514, 0.185], ["Ge", 0.5014, 0.7514, 0.185], ["Ge", 0.1264, 0.1236, 0.1387], ["Ge", 0.3736, 0.3764, 0.1387], ["Ge", 0.1264, 0.6236, 0.1387], ["Ge", 0.3736, 0.8764, 0.1387], ["Ge", 0.6264, 0.1236, 0.1387], ["Ge", 0.8736, 0.3764, 0.1387], ["Ge", 0.6264, 0.6236, 0.1387], ["Ge", 0.8736, 0.8764, 0.1387], ["Ge", 0.0008, 0.9999, 0.0899], ["Ge", 0.2527, 0.2512, 0.0889], ["Ge", 0.0019, 0.5002, 0.0938], ["Ge", 0.2551, 0.7508, 0.0907], ["Ge", 0.4979, 0.0052, 0.0899], ["Ge", 0.7498, 0.2493, 0.0907], ["Ge", 0.5037, 0.4979, 0.0897], ["Ge", 0.7473, 0.7583, 0.0901], ["Ge", 0.3746, 0.126, 0.0385], ["Ge", 0.3886, 0.6312, 0.0426], ["Ge", 0.8758, 0.1256, 0.0429], ["Ge", 0.876, 0.6246, 0.0489], ["Si", 0.1322, 0.3885, 0.0476], ["Si", 0.1371, 0.884, 0.0461], ["Si", 0.6322, 0.3776, 0.044], ["Si", 0.6327, 0.8945, 0.0441], ["Si", 0.2689, 0.9782, 0.9949], ["Si", 0.2457, 0.5197, 0.0025], ["Si", 0.7419, 0.0208, 0.9944], ["Si", 0.7699, 0.4923, 0.0031], ["Ge", 0.984, 0.2854, 0.0042], ["Ge", 0.0343, 0.7272, 0.0077], ["Ge", 0.5267, 0.2416, 0.9924], ["Ge", 0.5, 0.7865, 0.9955], ["Zr", 0.9404, 0.8611, 0.5561], ["Zr", 0.2415, 0.2509, 0.8228], ["Zr", 0.6809, 0.2221, 0.9057], ["O", 0.7964, 0.1806, 0.6086], ["O", 0.2887, 0.7136, 0.5256], ["O", 0.9993, 0.0219, 0.514], ["O", 0.8811, 0.4565, 0.7574], ["O", 0.9985, 0.2764, 0.6765], ["O", 0.1002, 0.8096, 0.5587], ["O", 0.6605, 0.1354, 0.9738], ["O", 0.0124, 0.9781, 0.8927], ["O", 0.9908, 0.2778, 0.5529], ["O", 0.7679, 0.2515, 0.5204], ["Zr", 0.1975, 0.9794, 0.8816], ["Zr", 0.6107, 0.9666, 0.5682], ["Zr", 0.8063, 0.3301, 0.8062], ["Zr", 0.1223, 0.6613, 0.9088], ["O", 0.7544, 0.5353, 0.5691], ["O", 0.5055, 0.0597, 0.5181], ["O", 0.1532, 0.6235, 0.982], ["Zr", 0.5435, 0.4443, 0.809], ["O", 0.3768, 0.818, 0.7752], ["Zr", 0.0901, 0.9822, 0.6498], ["O", 0.7208, 0.7904, 0.7805], ["Zr", 0.6124, 0.8722, 0.885], ["O", 0.4646, 0.5036, 0.6868], ["O", 0.2185, 0.0704, 0.6825], ["O", 0.9903, 0.5386, 0.5151], ["Zr", 0.3303, 0.1876, 0.7102], ["O", 0.4201, 0.5897, 0.7953], ["O", 0.0987, 0.1462, 0.8428], ["O", 0.261, 0.1805, 0.511], ["O", 0.7769, 0.979, 0.5466], ["O", 0.3412, 0.1623, 0.7763], ["Zr", 0.0268, 0.3377, 0.8943], ["Zr", 0.0836, 0.4284, 0.6594], ["Zr", 0.7493, 0.9749, 0.7766], ["O", 0.5336, 0.8128, 0.5613], ["O", 0.8737, 0.3909, 0.4709], ["O", 0.5147, 0.0875, 0.6058], ["O", 0.9506, 0.9383, 0.6839], ["Zr", 0.6893, 0.5478, 0.8985], ["O", 0.2503, 0.8031, 0.8949], ["O", 0.726, 0.4772, 0.8364], ["O", 0.5152, 0.7704, 0.7109], ["O", 0.6628, 0.3454, 0.7664], ["Zr", 0.8331, 0.2894, 0.6557], ["O", 0.3787, 0.2988, 0.5817], ["O", 0.1671, 0.8485, 0.7302], ["O", 0.2065, 0.3344, 0.8842], ["O", 0.7835, 0.9546, 0.863], ["Zr", 0.3703, 0.1326, 0.5599], ["Zr", 0.0477, 0.5024, 0.786], ["O", 0.2084, 0.3997, 0.7871], ["O", 0.9945, 0.5961, 0.6562], ["O", 0.5473, 0.8077, 0.9404], ["O", 0.9325, 0.9384, 0.7958], ["O", 0.6324, 0.6547, 0.6248], ["O", 0.4118, 0.6125, 0.5944], ["O", 0.2203, 0.0166, 0.9478], ["O", 0.4473, 0.3771, 0.7552], ["O", 0.9823, 0.0089, 0.5972], ["Zr", 0.3438, 0.8656, 0.7107], ["O", 0.4802, 0.2387, 0.6796], ["O", 0.5848, 0.0095, 0.798], ["O", 0.1895, 0.8825, 0.8226], ["O", 0.4091, 0.3225, 0.8428], ["O", 0.2951, 0.6599, 0.7011], ["O", 0.8921, 0.8376, 0.4843], ["Zr", 0.3629, 0.4272, 0.8998], ["Zr", 0.3255, 0.4614, 0.5682], ["O", 0.0306, 0.2504, 0.9509], ["O", 0.5052, 0.7839, 0.8444], ["O", 0.4151, 0.3336, 0.4686], ["Zr", 0.5426, 0.7337, 0.7749], ["O", 0.9845, 0.37, 0.8267], ["O", 0.3757, 0.8906, 0.4801], ["O", 0.6972, 0.2145, 0.6916], ["O", 0.2508, 0.3479, 0.6959], ["O", 0.9336, 0.6387, 0.8058], ["O", 0.9747, 0.7237, 0.7353], ["O", 0.4453, 0.0213, 0.7053], ["O", 0.744, 0.7299, 0.8909], ["O", 0.6715, 0.9422, 0.6323], ["O", 0.9978, 0.761, 0.9521], ["O", 0.7959, 0.9408, 0.9551], ["O", 0.9127, 0.4254, 0.6152], ["Zr", 0.5869, 0.0777, 0.6697], ["O", 0.2362, 0.4359, 0.5134], ["O", 0.4993, 0.5123, 0.5226], ["Zr", 0.3108, 0.7332, 0.8323], ["O", 0.6319, 0.5758, 0.7638], ["O", 0.1193, 0.5207, 0.7209], ["Zr", 0.5939, 0.6411, 0.5568], ["Zr", 0.2728, 0.8139, 0.5827], ["O", 0.3771, 0.818, 0.6433], ["Zr", 0.8131, 0.5841, 0.6323], ["O", 0.6926, 0.6967, 0.5051], ["Zr", 0.5858, 0.3697, 0.7059], ["Zr", 0.8006, 0.8587, 0.6666], ["Zr", 0.8857, 0.4169, 0.5436], ["Zr", 0.4922, 0.1283, 0.8327], ["O", 0.8593, 0.2202, 0.8772], ["O", 0.7142, 0.9746, 0.7131], ["O", 0.6268, 0.2577, 0.8438], ["O", 0.1952, 0.4684, 0.6129], ["Zr", 0.9316, 0.0756, 0.8437], ["O", 0.5071, 0.2866, 0.9363], ["O", 0.0159, 0.7528, 0.8683], ["O", 0.729, 0.4445, 0.6699], ["O", 0.857, 0.7709, 0.6083], ["O", 0.3679, 0.8751, 0.9933], ["O", 0.7803, 0.6927, 0.6915], ["O", 0.7093, 0.5739, 0.9657], ["Zr", 0.8102, 0.6313, 0.7563], ["Zr", 0.3133, 0.4904, 0.7331], ["O", 0.8235, 0.1473, 0.7929], ["O", 0.2764, 0.5785, 0.8814], ["Zr", 0.8915, 0.1342, 0.5551], ["O", 0.7308, 0.3824, 0.9184], ["O", 0.5225, 0.511, 0.8794], ["Zr", 0.8891, 0.8427, 0.9047], ["O", 0.0281, 0.5077, 0.9063], ["O", 0.876, 0.3994, 0.9908], ["O", 0.1498, 0.8169, 0.6405], ["O", 0.3129, 0.4487, 0.9637], ["O", 0.3285, 0.0921, 0.8594], ["Zr", 0.4726, 0.664, 0.6556], ["O", 0.1691, 0.6491, 0.8005], ["Zr", 0.1109, 0.7017, 0.693], ["O", 0.5688, 0.0557, 0.8874], ["O", 0.2752, 0.9901, 0.5829], ["Zr", 0.0477, 0.7965, 0.7932]]}, "structure_after_r2scan": {"lattice_angstrom": [[11.229, 0.0, 0.0], [0.0, 11.229, 0.0], [0.0, 0.0, 30.354]], "sites_fractional": [["Ge", 0.9803, 0.978, 0.4593], ["Ge", 0.256, 0.3169, 0.4778], ["Ge", 0.98, 0.4991, 0.4609], ["Ge", 0.2728, 0.7637, 0.4666], ["Ge", 0.4601, 0.006, 0.4589], ["Ge", 0.7657, 0.2629, 0.46], ["Ge", 0.4871, 0.4756, 0.4558], ["Ge", 0.7582, 0.7699, 0.4627], ["Ge", 0.3427, 0.1468, 0.4149], ["Ge", 0.3685, 0.6207, 0.4164], ["Ge", 0.8709, 0.1173, 0.414], ["Ge", 0.8634, 0.6302, 0.4142], ["Si", 0.128, 0.3837, 0.4194], ["Si", 0.1319, 0.8738, 0.4189], ["Si", 0.6263, 0.3694, 0.4127], ["Si", 0.6189, 0.891, 0.42], ["Si", 0.2497, 0.9976, 0.3702], ["Si", 0.2465, 0.4993, 0.3701], ["Si", 0.744, 0.9972, 0.3695], ["Si", 0.7476, 0.497, 0.3693], ["Ge", 0.0044, 0.2526, 0.3723], ["Ge", 0.0029, 0.7533, 0.3714], ["Ge", 0.4965, 0.2435, 0.3697], ["Ge", 0.502, 0.7532, 0.3728], ["Ge", 0.1264, 0.1236, 0.3237], ["Ge", 0.3736, 0.3764, 0.3237], ["Ge", 0.1264, 0.6236, 0.3237], ["Ge", 0.3736, 0.8764, 0.3237], ["Ge", 0.6264, 0.1236, 0.3237], ["Ge", 0.8736, 0.3764, 0.3237], ["Ge", 0.6264, 0.6236, 0.3237], ["Ge", 0.8736, 0.8764, 0.3237], ["Ge", 0.0014, 0.9986, 0.2764], ["Ge", 0.2486, 0.2514, 0.2764], ["Ge", 0.0014, 0.4986, 0.2764], ["Ge", 0.2486, 0.7514, 0.2764], ["Ge", 0.5014, 0.9986, 0.2764], ["Ge", 0.7486, 0.2514, 0.2764], ["Ge", 0.5014, 0.4986, 0.2764], ["Ge", 0.7486, 0.7514, 0.2764], ["Ge", 0.3736, 0.1236, 0.2302], ["Ge", 0.3736, 0.6236, 0.2302], ["Ge", 0.8736, 0.1236, 0.2302], ["Ge", 0.8736, 0.6236, 0.2302], ["Si", 0.1264, 0.3764, 0.2302], ["Si", 0.1264, 0.8764, 0.2302], ["Si", 0.6264, 0.3764, 0.2302], ["Si", 0.6264, 0.8764, 0.2302], ["Si", 0.2486, 0.9986, 0.185], ["Si", 0.2486, 0.4986, 0.185], ["Si", 0.7486, 0.9986, 0.185], ["Si", 0.7486, 0.4986, 0.185], ["Ge", 0.0014, 0.2514, 0.185], ["Ge", 0.0014, 0.7514, 0.185], ["Ge", 0.5014, 0.2514, 0.185], ["Ge", 0.5014, 0.7514, 0.185], ["Ge", 0.1264, 0.1236, 0.1387], ["Ge", 0.3736, 0.3764, 0.1387], ["Ge", 0.1264, 0.6236, 0.1387], ["Ge", 0.3736, 0.8764, 0.1387], ["Ge", 0.6264, 0.1236, 0.1387], ["Ge", 0.8736, 0.3764, 0.1387], ["Ge", 0.6264, 0.6236, 0.1387], ["Ge", 0.8736, 0.8764, 0.1387], ["Ge", 0.0013, 0.9987, 0.0912], ["Ge", 0.2501, 0.2521, 0.0888], ["Ge", 0.998, 0.5009, 0.0933], ["Ge", 0.2549, 0.7496, 0.0902], ["Ge", 0.493, 0.0062, 0.0901], ["Ge", 0.7532, 0.2461, 0.0922], ["Ge", 0.5019, 0.4988, 0.09], ["Ge", 0.7463, 0.7541, 0.0903], ["Ge", 0.3667, 0.1245, 0.0366], ["Ge", 0.3821, 0.6252, 0.0401], ["Ge", 0.8754, 0.1197, 0.0433], ["Ge", 0.8669, 0.6163, 0.0455], ["Si", 0.124, 0.3848, 0.0466], ["Si", 0.132, 0.8815, 0.0459], ["Si", 0.6339, 0.374, 0.0473], ["Si", 0.6231, 0.8868, 0.0456], ["Si", 0.2567, 0.9764, 0.9927], ["Si", 0.2324, 0.5171, 0.0011], ["Si", 0.7342, 0.0125, 0.9992], ["Si", 0.7644, 0.4751, 0.9997], ["Ge", 0.9815, 0.2761, 0.0026], ["Ge", 0.023, 0.7278, 0.009], ["Ge", 0.5332, 0.237, 0.9984], ["Ge", 0.4866, 0.7868, 0.9955], ["Zr", 0.8764, 0.8322, 0.556], ["Zr", 0.2001, 0.2373, 0.8208], ["Zr", 0.6657, 0.2099, 0.9085], ["O", 0.764, 0.1668, 0.6071], ["O", 0.2594, 0.7225, 0.5225], ["O", 0.9872, 0.0504, 0.5098], ["O", 0.8379, 0.4411, 0.7598], ["O", 0.9456, 0.2676, 0.6823], ["O", 0.0405, 0.7921, 0.5492], ["O", 0.6553, 0.1257, 0.9779], ["O", 0.9801, 0.9596, 0.892], ["O", 0.972, 0.2732, 0.5616], ["O", 0.7616, 0.2451, 0.5191], ["Zr", 0.1626, 0.9733, 0.8804], ["Zr", 0.5872, 0.9682, 0.5655], ["Zr", 0.7591, 0.3271, 0.8098], ["Zr", 0.0925, 0.6581, 0.9109], ["O", 0.731, 0.5251, 0.5705], ["O", 0.4801, 0.0544, 0.5168], ["O", 0.1394, 0.6234, 0.9822], ["Zr", 0.4986, 0.4431, 0.8072], ["O", 0.3329, 0.808, 0.7695], ["Zr", 0.0281, 0.955, 0.656], ["O", 0.6738, 0.7794, 0.7812], ["Zr", 0.5797, 0.858, 0.8814], ["O", 0.4133, 0.4848, 0.683], ["O", 0.1442, 0.0835, 0.667], ["O", 0.9721, 0.5256, 0.5187], ["Zr", 0.265, 0.1703, 0.7012], ["O", 0.3789, 0.5863, 0.7953], ["O", 0.0686, 0.1198, 0.8406], ["O", 0.248, 0.1803, 0.506], ["O", 0.7552, 0.9766, 0.5438], ["O", 0.2524, 0.156, 0.7652], ["Zr", 0.9645, 0.3405, 0.8994], ["Zr", 0.0346, 0.413, 0.6611], ["Zr", 0.7081, 0.9665, 0.7763], ["O", 0.5312, 0.8085, 0.5558], ["O", 0.8667, 0.3849, 0.4707], ["O", 0.4762, 0.0808, 0.6033], ["O", 0.8768, 0.9197, 0.6874], ["Zr", 0.6599, 0.5363, 0.8938], ["O", 0.2165, 0.7982, 0.8923], ["O", 0.6778, 0.4932, 0.827], ["O", 0.474, 0.7502, 0.7043], ["O", 0.6169, 0.3312, 0.7679], ["Zr", 0.7856, 0.2723, 0.6561], ["O", 0.3168, 0.27, 0.5892], ["O", 0.1232, 0.8577, 0.7131], ["O", 0.1593, 0.334, 0.8798], ["O", 0.748, 0.9361, 0.8657], ["Zr", 0.3323, 0.1147, 0.5581], ["Zr", 0.0064, 0.487, 0.7876], ["O", 0.168, 0.3933, 0.7873], ["O", 0.9472, 0.5808, 0.659], ["O", 0.5283, 0.7991, 0.9391], ["O", 0.8865, 0.9255, 0.7961], ["O", 0.6006, 0.6545, 0.6263], ["O", 0.4158, 0.56, 0.5862], ["O", 0.202, 0.0105, 0.9456], ["O", 0.4018, 0.3728, 0.7554], ["O", 0.9447, 0.9817, 0.5975], ["Zr", 0.3023, 0.8392, 0.7041], ["O", 0.43, 0.2243, 0.6812], ["O", 0.5506, 0.0038, 0.8041], ["O", 0.1433, 0.869, 0.8208], ["O", 0.3728, 0.3066, 0.8413], ["O", 0.2421, 0.6463, 0.7032], ["O", 0.8882, 0.8546, 0.4788], ["Zr", 0.3107, 0.4252, 0.8942], ["Zr", 0.2811, 0.436, 0.5767], ["O", 0.0302, 0.2441, 0.9491], ["O", 0.4633, 0.7782, 0.8414], ["O", 0.4129, 0.348, 0.4774], ["Zr", 0.4977, 0.7229, 0.77], ["O", 0.9422, 0.3495, 0.829], ["O", 0.3837, 0.8738, 0.4723], ["O", 0.6468, 0.1988, 0.6909], ["O", 0.2006, 0.3405, 0.6922], ["O", 0.8883, 0.6168, 0.8112], ["O", 0.937, 0.7083, 0.7414], ["O", 0.3784, 0.0028, 0.6951], ["O", 0.7084, 0.7153, 0.8899], ["O", 0.6263, 0.9356, 0.6314], ["O", 0.9766, 0.7584, 0.9539], ["O", 0.7835, 0.9294, 0.96], ["O", 0.8712, 0.4088, 0.6186], ["Zr", 0.534, 0.0666, 0.6682], ["O", 0.2167, 0.4279, 0.5176], ["O", 0.5456, 0.5553, 0.5005], ["Zr", 0.27, 0.7282, 0.8292], ["O", 0.5807, 0.5642, 0.7571], ["O", 0.0694, 0.5049, 0.7221], ["Zr", 0.588, 0.6388, 0.5546], ["Zr", 0.2004, 0.8026, 0.5778], ["O", 0.3214, 0.7752, 0.635], ["Zr", 0.772, 0.5657, 0.6361], ["O", 0.7395, 0.7258, 0.5192], ["Zr", 0.5379, 0.3542, 0.7066], ["Zr", 0.7332, 0.8348, 0.6691], ["Zr", 0.8637, 0.4035, 0.545], ["Zr", 0.4675, 0.1253, 0.8404], ["O", 0.8382, 0.1743, 0.8914], ["O", 0.646, 0.9587, 0.7155], ["O", 0.6019, 0.2545, 0.8487], ["O", 0.1509, 0.4771, 0.6169], ["Zr", 0.8996, 0.0627, 0.8441], ["O", 0.5315, 0.2932, 0.9434], ["O", 0.9753, 0.7383, 0.8706], ["O", 0.677, 0.4266, 0.6687], ["O", 0.8099, 0.7544, 0.6125], ["O", 0.3558, 0.874, 0.9893], ["O", 0.7404, 0.6685, 0.6964], ["O", 0.6928, 0.5379, 0.96], ["Zr", 0.763, 0.6124, 0.7611], ["Zr", 0.2641, 0.475, 0.731], ["O", 0.7809, 0.1401, 0.7983], ["O", 0.2386, 0.5776, 0.8773], ["Zr", 0.883, 0.121, 0.5575], ["O", 0.7608, 0.379, 0.8942], ["O", 0.4883, 0.4945, 0.8778], ["Zr", 0.8536, 0.833, 0.9085], ["O", 0.999, 0.5084, 0.9092], ["O", 0.8635, 0.3784, 0.9823], ["O", 0.082, 0.7915, 0.6353], ["O", 0.2878, 0.4474, 0.9591], ["O", 0.2978, 0.0813, 0.8552], ["Zr", 0.4344, 0.6374, 0.6486], ["O", 0.1251, 0.6394, 0.7995], ["Zr", 0.0615, 0.6872, 0.6936], ["O", 0.5469, 0.0558, 0.8927], ["O", 0.2356, 0.9719, 0.5742], ["Zr", 0.9933, 0.7753, 0.8017]]}, "definitions": "The barrier for holes is the channel's valence edge less the insulator's, and that for electrons is the insulator's conduction edge less the channel's. By our own rule, the glass's valence edge passes over one filled level for every 20 anions, which in oxides usually puts it 0.2 to 0.7 eV under the highest, and with nitrogen can put it further. Its conduction edge passes over up to as many empty levels that are spread over fewer than ten atoms.", "run_times": ["r²SCAN and HSE06 on the channel's crystal in our DFT code (8 atoms): 227 s on 16 vCPUs (AMD EPYC).", "melt, quench and vibrations of the glass with PET-MAD, 6 runs (99 atoms): 888 to 1,535 s each on 4 vCPUs (AMD EPYC, Intel Xeon).", "r²SCAN relaxation of the glass in our DFT code, 6 runs (99 atoms): 70 to 394 s each on 16 vCPUs (AMD EPYC, Intel Xeon).", "levels of the glass in our DFT code, once with HSE06 and twice with dielectric-dependent PBE0, 6 runs (99 atoms): 195 to 486 s each on 16 vCPUs (AMD EPYC, Intel Xeon).", "melt and quench of the insulator on the channel with PET-MAD, 10 runs (221 atoms): 616 to 1,174 s each on 16 vCPUs (AMD EPYC, Intel Xeon).", "r²SCAN relaxation of the stack in our DFT code, 10 runs (221 atoms): 166 to 935 s each on 16 vCPUs (AMD EPYC, Intel Xeon)."]}